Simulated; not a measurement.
{"formula": "Sr2IrTaO6", "space_group": "C2/m", "property": "Bader charges", "method": {"name": "r²SCAN, with Bader's analysis of the density", "program": "our DFT code", "known_error": "In our tests on over 100 crystals, our DFT code's and VASP's mean charges of an element differed by 0.01 e in the median, and by about 0.3 e at most, in perchlorates, where our DFT code's match a calculation with all the electrons."}, "notes": ["A Bader charge is not an oxidation state: in a salt it's usually smaller, and in an alloy it also counts how the atoms share the space.", "Our own script averages the atoms' charges, and gives any maximum of the density on a bond between two like atoms of a non-metal or metalloid to those atoms.", "The values leave out spin–orbit coupling.", "The remaining notes are on the crystal's structure and ground state.", "In our tests on compounds of Rh, Ir, Pd, Pt or Au with oxygen or a halogen, the gap in r²SCAN was typically 30 to 50% narrower than HSE06's, which may itself be too wide.", "With spin–orbit coupling a gap in r²SCAN is usually too narrow, so it needn't be nearer the real one than the gap without."], "structure": {"cell": {"a": 9.76, "b": 5.602, "c": 5.682, "beta": 125.62}, "sites": [["Sr", "4i", 0.2514, 0, 0.7546], ["Ir", "2a", 0, 0, 0], ["Ta", "2d", 0, 0.5, 0.5], ["O", "4i", 0.2545, 0, 0.3111], ["O", "8j", 0.0298, 0.2529, 0.7742]], "relaxed_in": "r²SCAN", "starting_structure": "a calculated one, made by putting other elements into a structure from the Materials Project or the Crystallography Open Database and relaxing it with the learned potential PET-OMat"}, "values": {"mean_charges_e": {"Sr": 1.64, "Ir": 1.52, "Ta": 2.92, "O": -1.29}, "mean_basin_volumes_Å3": {"Sr": 15.8, "Ir": 12.8, "Ta": 8.8, "O": 12.2}}, "ground_state": {"method": "r²SCAN", "program": "our DFT code", "energy_above_hull_meV_per_atom": 11, "magnetic_order": "none"}, "run_times": {"this_property": ["Our DFT code, r²SCAN single point with Bader charges (10 atoms, 300 k-points): 18 s on 4 vCPUs (AMD EPYC)."]}}